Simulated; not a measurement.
{"formula": "VP2O7", "space_group": "P2_1", "property": "pair of antisites", "of": {"defect": "O and P on each other's sites", "charge": 0}, "method": {"name": "r²SCAN+U (U = 1 eV on V) supercell, relaxed in a fixed cell", "program": "dft", "known_error": "It wasn't checked against measurement; in our tests larger cells changed it by up to 0.52 eV, and may change it by more where the two atoms aren't neighbours or leave their sites."}, "notes": ["Only the neutral defect was calculated, though in a crystal with a gap a charged one may cost less.", "An element's sites are numbered in the order in which the structure lists them.", "The remaining notes are on the crystal's structure and ground state.", "r²SCAN+U can choose the wrong magnetic order, or give one to a crystal that really has none.", "A U can give moments to a compound with one d electron that really has none, as it does the metal SrVO₃, and VO₂, whose ions really pair."], "caution": "Some of these results are doubtful; see the notes after them.", "values": {"energy_to_exchange_two_nearby_atoms_eV": null}, "structure": {"cell": {"a": 4.803, "b": 7.908, "c": 6.891, "beta": 105.98}, "sites": [["V", "2a", 0.2122, 0, 0.2263], ["P", "2a", 0.2335, 0.2689, 0.602], ["P", "2a", 0.3927, 0.6822, 0.0094], ["O", "2a", 0.0294, 0.8251, 0.3296], ["O", "2a", 0.1358, 0.1669, 0.4111], ["O", "2a", 0.1559, 0.5511, 0.9634], ["O", "2a", 0.2799, 0.8604, 0.0145], ["O", "2a", 0.4111, 0.1391, 0.7687], ["O", "2a", 0.4117, 0.1721, 0.1317], ["O", "2a", 0.4257, 0.4189, 0.5903]], "relaxed_in": "r²SCAN+U (U = 1 eV on V)", "starting_structure": "a measured one from the Crystallography Open Database"}, "ground_state": {"method": "r²SCAN+U", "program": "dft", "energy_above_hull_meV_per_atom": 0, "magnetic_order": "ferromagnetic", "kind_of_order_is_decided_in_this_method": false}, "notes_on_the_results": {"notes": ["Those differ slightly, which adds to the error of any difference between the runs, and can by itself fail a check.", "Its energy isn't settled. It changes how the orbitals are filled over 5.0 Å away, so the supercell has left the crystal's state. A pair that lies 0.87 eV above the cheapest fails a check. In a supercell of 80 atoms that repeats every 10.2 Å, the calculation gave 8.11 eV for the exchange of O6–P2 (1.53 Å). A lone swap's energy in this crystal may be very different, so nothing here counts as a value. O7–P1 (1.52 Å), O3–P2 (1.51 Å), O5–P2 (1.60 Å), O5–P1 (1.60 Å), O4–P2 (1.51 Å), O1–P1 (1.53 Å), O2–P1 (1.50 Å) and O1–P2 (3.36 Å) don't count, since on relaxing one of the two atoms goes back to its own site. But the exchange of O3–P2 (1.51 Å) then leaves another defect, with an atom of P 1.9 Å from the nearest P site. That takes only about 4.9 eV, on the relaxation's k-points and with no further check, so the crystal may disorder more easily than its swap suggests.", "The remaining notes are on the crystal's structure and ground state.", "The magnetic order is undecided, since the lowest states are too close to rank with confidence.", "The gap depends on the order: in r²SCAN+U and on the same k-points, another state, with opposed spins and no net moment, has a gap that is 0.26 eV wider."]}, "run_times": {"this_property": ["The learned potential PET-OMat, relaxations of a supercell with an antisite pair, 2 runs (80 atoms): 4.4 min (19 defect positions) and 4.8 min (18 defect positions) on 16 vCPUs.", "r²SCAN+U relaxation in a fixed cell, 14 runs (80 atoms, 9 k-points, spin-polarised): from 2.0 min (8 steps) to 13 min (62 steps) on 16 vCPUs (AMD EPYC), summing to 1.8 h.", "r²SCAN+U relaxation in a fixed cell, 5 runs (80 atoms, 9 k-points, spin-polarised): from 44 min (22 steps) to 75 min (38 steps) on 16 vCPUs (AMD EPYC), summing to 5.2 h.", "r²SCAN+U single point, 3 runs (spin-polarised): from 12 s (20 atoms, 72 k-points) to 78 s (80 atoms, 18 k-points) on 16 vCPUs (AMD EPYC), summing to 2.7 min.", "r²SCAN+U single point (20 atoms, 36 k-points, spin-polarised): 24 s on 4 vCPUs (AMD EPYC).", "Together these used 115 vCPU-hours.", "Its runs, timed or not, include those on the perfect crystal."]}}